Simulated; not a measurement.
{"material": "amorphous SiO₂/largely crystalline HfO₂ with an oxide layer of 75% Ga and 25% Al", "family": "dipole layers between amorphous silica and largely crystalline hafnia", "design": {"dopant": "Al", "codopant": "Ga", "share": 75}, "added_cations_1e14_per_cm2": {"Al": 1.81, "Ga": 5.44}, "method": "Learned potentials made this structure. NEP89 quenched the two films, and PET-MAD relaxed them, and then, with every mass set to 25 u, melted the middle of the stack at 5000 K, held it at 3200 K for 4.5 ps, cooled it to 1400 K in 9 ps and then to 100 K, and relaxed it. r²SCAN at 500 eV (PAW, Γ point, dipole correction) then relaxed it for up to 12 steps, towards 0.12 eV/Å. Atoms tagged 0 stayed where the potentials put them, and those tagged 2 moved as one body. The undoped stacks' and crystalline oxides' values were calculated beforehand in the DFT code, with the same PAW files. A threshold shift is the vacuum step of a blank, which is the same stack with a layer of HfO₂, less this stack's.", "check_against_measurements": "This method missed its check: for six elements, differences between mean shifts were 0.32 V off, where 0.25 was allowed and predicting no change gives 0.44. That supports a large change's direction, and not its size. The other quantities are unchecked. Measured with Al alone, in other stacks: +40 mV for each 10¹⁴/cm² (Suarez-Segovia et al., IEEE Electron Device Letters), and +0.12 V for 0.56 nm of its oxide (Zheng et al., IEEE Transactions on Electron Devices, 2022). No measured shift was compared for Ga.", "limits": "There is no silicon channel, gate metal or fixed charge, and the layer was put at the interface by hand. The potentials have no explicit long-range electrostatics. PET-MAD's energies favour large dipoles more than r²SCAN's do, so it probably exaggerates differences between layers. The slab's free faces can set its gap. The melt's height is fixed by an assumed volume for each oxide, which the added thickness mostly repeats.", "note": "This is one small glass. Its step scatters from glass to glass by 0.6 to 1.2 V, depending on the layer, so only the mean of many is a prediction. A state's shares are as the DFT code divides it among the atoms, and another division would give other shares.", "zero_of_the_shifts": "The blank only adds HfO₂ to HfO₂, which should shift nothing, yet its vacuum step lies 0.26 ± 0.05 V from that of the stack with no layer, for an unknown cause. So the zero of these shifts is unsure by about that much, and those from the blank were mostly more negative than the measured ones.", "threshold_shift_of_all_cells_V": {"mean": 0.098, "standard_error": 0.073, "cells": 128, "mean_from_the_stack_with_no_layer": 0.363}, "r2SCAN": {"vacuum_step_hafnia_less_silica_eV": 0.395, "slab_gap_eV": 2.574, "highest_filled_state_shares": {"O": 0.95, "Si": 0.0, "Hf": 0.05, "Ga": 0.0, "Al": 0.0}, "lowest_empty_state_shares": {"O": 0.55, "Si": 0.07, "Hf": 0.06, "Ga": 0.3, "Al": 0.01}, "threshold_shift_V": -1.79, "largest_force_left_eV_per_angstrom": 0.092, "dopants": {"Al": {"effective_coordination_number": 3.9, "oxygen_bond_angstrom": 1.768, "share_of_its_oxygens_on_Si": 0.38, "share_of_its_oxygens_on_Hf": 0.62}, "Ga": {"effective_coordination_number": 3.87, "oxygen_bond_angstrom": 1.857, "share_of_its_oxygens_on_Si": 0.56, "share_of_its_oxygens_on_Hf": 0.44}}, "Si_O_Si_bridges": 39, "oxygens_on_one_Si": 17, "O_O_bonds": 0}, "structure_from_the_learned_potentials": {"cell_angstrom": [10.5, 10.5, 29.0], "elements": "O O Si O Si O O O O O Si Si O O O O O O O Si O O Si O O O O O Si O O O O Si O Si O Si O O Si O O O Si O O O Si O Si Si Si Si Si O O O O O O O O O Si Si Si Si O Si O Si O O O Hf O O O O O O O Hf Hf O O O O O Hf Hf O O O O O O Hf Hf O O Hf O Hf O O Hf Hf O Hf Hf O O Hf O Hf O O Hf O O O O O O Hf O Hf O O Hf O O O Hf O Hf Hf O O Hf Hf O Ga Ga Ga O O O O Ga O Ga O O O O Al O O Ga O Al", "tags": "11101100100001111100010011001010101110101001101101000000001100000111111121221212111222211121221111211111122112211222122221212222112211121122211211111111111111111111", "positions_angstrom": [[1.044, 3.467, 11.758], [10.235, 4.199, 9.615], [2.08, 0.558, 9.645], [2.556, 7.418, 8.891], [10.112, 3.318, 11.001], [8.347, 1.977, 14.199], [2.048, 0.667, 8.064], [3.734, 3.728, 6.131], [1.623, 9.578, 10.038], [0.396, 8.59, 7.847], [4.088, 7.032, 8.541], [5.14, 9.681, 7.012], [4.251, 5.845, 7.454], [2.798, 1.473, 13.724], [4.313, 8.051, 16.15], [2.948, 6.923, 14.294], [0.106, 7.509, 10.104], [0.855, 5.958, 11.981], [7.866, 5.01, 7.742], [4.957, 4.532, 6.815], [5.914, 10.472, 8.214], [8.36, 10.41, 9.321], [1.022, 4.642, 8.705], [4.654, 8.32, 7.751], [6.921, 1.435, 10.794], [6.267, 9.301, 10.467], [7.579, 8.41, 8.042], [7.849, 2.363, 8.481], [8.206, 3.207, 15.241], [9.134, 9.117, 5.97], [8.918, 3.893, 11.945], [1.551, 3.405, 7.793], [7.188, 4.348, 10.066], [1.189, 8.236, 9.195], [7.134, 10.151, 12.688], [10.153, 6.942, 11.525], [7.974, 7.229, 13.921], [7.139, 3.821, 8.561], [5.458, 7.238, 13.354], [9.204, 5.132, 5.599], [1.893, 4.837, 11.448], [6.347, 9.361, 5.936], [3.873, 10.435, 6.339], [2.148, 4.991, 9.844], [9.584, 7.64, 14.224], [7.524, 7.031, 5.855], [10.377, 6.392, 14.894], [9.618, 1.842, 10.516], [2.306, 0.413, 6.481], [2.529, 1.656, 10.577], [7.704, 5.474, 6.193], [7.001, 9.549, 9.037], [0.225, 5.644, 5.986], [2.143, 3.384, 6.251], [7.676, 8.526, 6.417], [5.615, 3.677, 8.032], [6.231, 4.824, 5.787], [2.024, 1.841, 5.747], [4.798, 6.684, 9.994], [9.651, 3.456, 15.939], [0.423, 7.21, 5.53], [0.58, 5.734, 7.58], [1.295, 9.807, 5.815], [1.266, 4.502, 5.422], [0.193, 8.676, 6.255], [3.266, 8.387, 14.897], [7.796, 4.959, 11.423], [8.222, 1.446, 9.775], [8.671, 6.327, 11.267], [4.115, 0.618, 13.478], [4.714, 0.449, 11.958], [6.193, 0.134, 11.422], [9.169, 6.973, 21.744], [0.133, 9.328, 17.723], [7.419, 9.725, 23.517], [5.672, 8.436, 23.137], [3.762, 0.34, 19.913], [2.174, 4.453, 21.554], [2.19, 5.618, 17.401], [3.923, 2.043, 23.576], [6.459, 5.175, 12.296], [3.736, 2.441, 16.343], [9.515, 5.993, 17.38], [9.176, 3.194, 23.142], [0.421, 0.609, 22.043], [5.677, 4.444, 21.557], [0.425, 2.043, 23.571], [4.81, 4.684, 14.742], [7.854, 3.707, 18.733], [6.935, 2.682, 16.21], [9.17, 8.437, 23.136], [5.886, 4.663, 19.236], [3.916, 9.727, 23.511], [7.42, 7.285, 23.564], [0.463, 0.228, 19.934], [4.036, 9.575, 14.007], [3.939, 5.509, 19.669], [5.418, 5.421, 17.44], [7.421, 5.854, 22.037], [6.043, 9.131, 17.098], [7.566, 0.596, 19.899], [0.439, 5.634, 19.954], [2.155, 9.672, 19.46], [0.382, 3.834, 18.059], [3.923, 1.516, 18.303], [3.918, 7.287, 23.563], [3.921, 4.482, 23.509], [9.11, 5.263, 19.24], [6.432, 6.088, 15.013], [0.417, 9.728, 23.508], [3.92, 5.856, 22.037], [0.552, 5.147, 16.305], [5.487, 2.728, 18.927], [7.425, 2.041, 23.578], [3.922, 0.609, 22.049], [0.423, 4.484, 23.505], [3.935, 6.898, 17.979], [5.675, 9.695, 21.559], [2.172, 6.975, 21.739], [5.676, 3.191, 23.144], [2.174, 1.723, 21.755], [5.298, 8.141, 18.588], [5.671, 6.969, 21.747], [9.137, 7.908, 19.172], [2.169, 9.699, 21.553], [9.173, 4.448, 21.554], [2.174, 3.195, 23.14], [5.674, 1.72, 21.762], [9.059, 8.002, 17.144], [5.358, 1.531, 14.202], [9.172, 1.723, 21.758], [7.423, 0.606, 22.05], [7.348, 5.894, 19.908], [9.187, 1.331, 17.933], [5.667, 0.587, 17.491], [2.17, 8.439, 23.133], [9.53, 8.826, 15.289], [2.054, 4.604, 19.301], [0.42, 5.858, 22.032], [7.426, 4.481, 23.512], [9.165, 9.698, 21.557], [7.233, 1.742, 18.33], [9.198, 9.906, 19.384], [0.422, 7.288, 23.559], [5.219, 3.0, 15.479], [7.079, 0.739, 14.306], [2.264, 2.379, 15.195], [2.506, 7.849, 18.957], [2.646, 0.031, 17.648], [7.677, 4.64, 14.765], [7.885, 9.584, 17.69], [6.72, 8.568, 13.601], [0.937, 1.492, 16.14], [1.214, 10.147, 16.513], [6.639, 9.67, 15.1], [1.933, 4.199, 14.879], [2.64, 2.811, 19.012], [3.321, 5.082, 12.285], [10.334, 2.376, 17.243], [1.863, 9.034, 15.287], [10.08, 8.031, 12.721], [5.018, 6.165, 11.727], [7.128, 7.353, 16.399], [3.202, 5.231, 14.135]]}, "structure_after_r2SCAN": {"cell_angstrom": [10.5, 10.5, 29.0], "elements": "O O Si O Si O O O O O Si Si O O O O O O O Si O O Si O O O O O Si O O O O Si O Si O Si O O Si O O O Si O O O Si O Si Si Si Si Si O O O O O O O O O Si Si Si Si O Si O Si O O O Hf O O O O O O O Hf Hf O O O O O Hf Hf O O O O O O Hf Hf O O Hf O Hf O O Hf Hf O Hf Hf O O Hf O Hf O O Hf O O O O O O Hf O Hf O O Hf O O O Hf O Hf Hf O O Hf Hf O Ga Ga Ga O O O O Ga O Ga O O O O Al O O Ga O Al", "tags": "11101100100001111100010011001010101110101001101101000000001100000111111121221212111222211121221111211111122112211222122221212222112211121122211211111111111111111111", "positions_angstrom": [[1.003, 3.478, 11.742], [10.222, 4.19, 9.592], [2.083, 0.564, 9.646], [2.556, 7.418, 8.891], [10.058, 3.356, 11.008], [8.048, 2.137, 14.101], [2.048, 0.667, 8.064], [3.734, 3.728, 6.131], [1.641, 9.581, 10.028], [0.396, 8.59, 7.847], [4.088, 7.032, 8.541], [5.14, 9.681, 7.012], [4.251, 5.845, 7.454], [2.597, 1.459, 13.619], [4.196, 8.049, 16.037], [2.736, 6.956, 14.242], [0.093, 7.539, 10.107], [0.761, 5.966, 11.962], [7.866, 5.01, 7.742], [4.957, 4.532, 6.815], [5.914, 10.472, 8.214], [8.349, 10.42, 9.325], [1.022, 4.642, 8.705], [4.654, 8.32, 7.751], [6.849, 1.414, 10.768], [6.24, 9.294, 10.446], [7.579, 8.41, 8.042], [7.849, 2.363, 8.481], [7.929, 3.33, 15.195], [9.134, 9.117, 5.97], [8.893, 3.97, 11.96], [1.551, 3.405, 7.793], [7.218, 4.323, 10.056], [1.189, 8.236, 9.195], [6.984, 10.158, 12.702], [10.081, 6.986, 11.522], [7.83, 7.324, 13.947], [7.139, 3.821, 8.561], [5.281, 7.234, 13.39], [9.204, 5.132, 5.599], [1.822, 4.864, 11.439], [6.347, 9.361, 5.936], [3.873, 10.435, 6.339], [2.123, 5.014, 9.842], [9.415, 7.733, 14.199], [7.524, 7.031, 5.855], [10.204, 6.462, 14.832], [9.543, 1.877, 10.559], [2.306, 0.413, 6.481], [2.517, 1.692, 10.546], [7.704, 5.474, 6.193], [7.001, 9.549, 9.037], [0.225, 5.644, 5.986], [2.143, 3.384, 6.251], [7.676, 8.526, 6.417], [5.615, 3.677, 8.032], [6.231, 4.824, 5.787], [2.024, 1.841, 5.747], [4.776, 6.689, 9.997], [9.387, 3.548, 15.876], [0.423, 7.21, 5.53], [0.58, 5.734, 7.58], [1.295, 9.807, 5.815], [1.266, 4.502, 5.422], [0.193, 8.676, 6.255], [3.103, 8.412, 14.821], [7.744, 5.002, 11.416], [8.177, 1.452, 9.794], [8.603, 6.376, 11.222], [3.93, 0.623, 13.377], [4.596, 0.43, 11.877], [6.101, 0.125, 11.403], [8.926, 7.168, 21.657], [-0.06, 9.501, 17.706], [7.176, 9.921, 23.43], [5.429, 8.632, 23.051], [3.5, 0.493, 19.827], [1.93, 4.649, 21.467], [1.967, 5.728, 17.315], [3.68, 2.238, 23.489], [6.378, 5.176, 12.221], [3.475, 2.475, 16.235], [9.338, 6.124, 17.35], [8.932, 3.39, 23.055], [0.178, 0.805, 21.956], [5.434, 4.64, 21.47], [0.182, 2.239, 23.484], [4.56, 4.69, 14.713], [7.596, 3.856, 18.66], [6.677, 2.72, 16.144], [8.927, 8.633, 23.049], [5.665, 4.822, 19.152], [3.673, 9.923, 23.425], [7.177, 7.481, 23.477], [0.222, 0.462, 19.853], [3.846, 9.575, 13.892], [3.721, 5.659, 19.517], [5.28, 5.575, 17.244], [7.178, 6.05, 21.951], [5.855, 9.248, 17.097], [7.317, 0.776, 19.831], [0.207, 5.77, 19.866], [1.872, 9.861, 19.376], [0.175, 3.914, 17.977], [3.685, 1.646, 18.225], [3.675, 7.483, 23.477], [3.678, 4.678, 23.423], [8.876, 5.371, 19.198], [6.067, 6.153, 15.329], [0.174, 9.924, 23.421], [3.676, 6.052, 21.951], [0.32, 5.221, 16.239], [5.238, 2.907, 18.811], [7.182, 2.236, 23.492], [3.678, 0.805, 21.963], [0.18, 4.679, 23.418], [3.624, 7.067, 17.923], [5.432, 9.891, 21.472], [1.929, 7.171, 21.653], [5.432, 3.387, 23.057], [1.931, 1.919, 21.669], [5.021, 8.259, 18.541], [5.428, 7.165, 21.66], [8.95, 8.101, 19.137], [1.925, 9.895, 21.467], [8.93, 4.644, 21.467], [1.931, 3.39, 23.053], [5.431, 1.916, 21.676], [8.889, 8.137, 17.137], [5.143, 1.542, 14.123], [8.929, 1.919, 21.671], [7.18, 0.802, 21.964], [7.115, 6.062, 19.807], [8.933, 1.475, 17.855], [5.428, 0.698, 17.455], [1.927, 8.635, 23.046], [9.439, 8.932, 15.267], [1.815, 4.723, 19.226], [0.177, 6.054, 21.945], [7.182, 4.677, 23.425], [8.922, 9.894, 21.47], [6.98, 1.885, 18.256], [8.962, 10.102, 19.327], [0.178, 7.483, 23.473], [4.97, 3.001, 15.377], [6.89, 0.793, 14.276], [2.023, 2.409, 15.061], [2.223, 8.024, 18.842], [2.404, 0.179, 17.562], [7.368, 4.791, 14.868], [7.684, 9.738, 17.646], [6.542, 8.567, 13.643], [0.674, 1.565, 16.013], [0.984, 10.23, 16.416], [6.41, 9.744, 15.088], [1.692, 4.235, 14.794], [2.42, 2.946, 18.95], [3.226, 5.12, 12.274], [10.109, 2.466, 17.146], [1.741, 9.073, 15.3], [9.978, 8.085, 12.699], [4.947, 6.196, 11.773], [6.976, 7.511, 16.471], [2.989, 5.267, 14.108]]}, "run_times": ["melt and quench of 2 cells with the learned potential PET-MAD, 64 runs (164 atoms): 2,758 to 4,999 s each on 4 vCPUs (AMD EPYC, Intel Xeon).", "r²SCAN relaxation, 128 runs (164 atoms): 114 to 558 s each on 16 vCPUs (AMD EPYC, Intel Xeon).", "HSE06 single point, 4 runs (164 atoms): 427 to 525 s each on 16 vCPUs (AMD EPYC)."]}